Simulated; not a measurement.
{"formula": "NbBSe", "space_group": "R-3m", "property": "band gap", "method": {"name": "HSE06, without phonons or spin–orbit coupling", "program": "dft", "known_error": "In our tests HSE06 closed several narrow gaps, of up to 0.3 eV, and an optical one of 0.75 eV. A zero can also be false where the real crystal has a lower symmetry."}, "notes": ["The calculation keeps the crystal's symmetry, so it could miss a gap that needs orbitals or charges to order, or atoms to pair."], "structure": {"cell": {"a": 3.249, "c": 29.813}, "sites": [["Nb", "6c", 0, 0, 0.0523], ["B", "6c", 0, 0, 0.3336], ["Se", "6c", 0, 0, 0.2212]], "relaxed_in": "r²SCAN+rVV10", "starting_structure": "a guess, made by putting other elements into another crystal's structure, and relaxing or resizing it with learned potentials"}, "values": {"band_gap_eV": 0.0}, "ground_state": {"method": "r²SCAN+rVV10", "program": "dft", "energy_above_hull_meV_per_atom": 0, "band_gap_eV": 0.0, "magnetic_order": "none"}, "run_times": {"this_property": ["HSE06 single point with band energies (6 atoms, 169 k-points, bands at 6 k-points): 72 s on 16 vCPUs (AMD EPYC).", "HSE06 single point (6 atoms, 169 k-points): 23 s on 16 vCPUs (AMD EPYC).", "Together these used 25 vCPU-minutes."]}}